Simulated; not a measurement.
{"formula": "Ba2Zn3Sn", "space_group": "Fmmm", "property": "plasma frequency and Fermi velocity", "method": {"name": "r²SCAN", "program": "The DFT code and BoltzTraP2 26.3.1", "known_error": "In our tests on 28 metals, its plasma frequencies missed the measured ones by 13% in the median and were mostly too high, most of all in the magnets Fe and FeSn, at 1.7 and 2.6 times the measured."}, "notes": ["BoltzTraP2 interpolated the bands from 1815 irreducible k-points. The sums over the Fermi surface are at 300 K, without spin–orbit coupling. The plasma frequency is Drude's, unscreened. All electrons are taken to have one mean free path λ, which isn't calculated. Correlations that make electrons heavier are left out."], "values": {"plasma_frequency_eV": 2.37, "rms_fermi_velocity_1e5_m_per_s": 3.8, "resistivity_times_mean_free_path_1e-16_ohm_m2": 40.6, "lowest_plasma_frequency_eV": 1.68, "highest_plasma_frequency_eV": 2.68, "resistivity_times_mean_free_path_along_best_axis_1e-16_ohm_m2": 33.1, "resistivity_times_mean_free_path_along_worst_axis_1e-16_ohm_m2": 63.7}, "structure": {"cell": {"a": 9.39, "b": 9.635, "c": 16.016}, "sites": [["Ba", "8f", 0.25, 0.25, 0.25], ["Ba", "8h", 0, 0.2328, 0], ["Zn", "8i", 0, 0, 0.1653], ["Zn", "16n", 0.2487, 0, 0.0808], ["Sn", "8i", 0, 0, 0.3359]], "relaxed_in": "r²SCAN", "starting_structure": "a calculated one from the Alexandria database"}, "ground_state": {"method": "r²SCAN", "program": "dft", "energy_above_hull_meV_per_atom": 87, "magnetic_order": "none"}, "notes_on_the_results": {"notes": ["The plasma frequency is 2.68 eV along c, 2.64 along a and 1.68 along b, with a root mean square of 2.37. On their own k-mesh, these sums have 0.45 states per eV and atom at the Fermi level.", "The resistivity times λ is 33.1 × 10⁻¹⁶ Ω m² along c, 35.7 along a and 63.7 along b, with a harmonic mean of 40.6."]}, "run_times": {"this_property": ["r²SCAN single point with band energies, 9 runs (12 atoms, 147 k-points): from 13 s (bands at 45 k-points) to 2.0 min (bands at 1,815 k-points) on 16 vCPUs (AMD EPYC), summing to 6.5 min.", "BoltzTraP2, band interpolation and Boltzmann transport, 5 runs (12 atoms, 7 bands): from 3 s (45 irreducible k-points) to 17 s (1,815 irreducible k-points) on 4 vCPUs (AMD EPYC), summing to 34 s.", "Together these used 1.8 vCPU-hours."]}}